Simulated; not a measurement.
{"fragment": "CpH", "formula": "C5H6", "abbreviations": {"CpH": "cyclopentadiene, C5H6"}, "face": "NiSi₂(111)", "about": "Part of a network of reactions for the thermal atomic layer deposition of NiSi2 on itself. The slab was cut from the crystal at rev-vdW-DF2's lattice (a = 5.437 Å), and is 10.9 Å thick, with its lowest 50% of atoms held and Si outermost. In rev-vdW-DF2 it had the lowest surface energy of 18 endings of 9 low-index faces that aren't polar, each in its smallest cell, at chemical potentials midway between those of the film's equilibria with its two neighbouring solids. In rev-vdW-DF2's tests of this slab with Cl, CO and an adatom, a finer k-mesh than the energies' moved an energy of adsorption by up to 0.02 eV (2.5%), a wider cell (where the site was the same) by 0.009 eV (1.1%), and more held layers by 0.01 eV (1.2%), where the percentages are of those energies' mean size.", "method": "Plane-wave PAW DFT. rev-vdW-DF2 made the structures and vibrations, from starts that learned potentials proposed, and r²SCAN+rVV10, optB88-vdW and RPBE are single points on those structures. optB88-vdW is close kin to rev-vdW-DF2, so their agreement shows little, and RPBE has no dispersion, so it binds large fragments too weakly. A star marks what is adsorbed. Each fragment is alone in its cell on a clean face, where a film that grows is crowded and rough. Energies are electronic, with no zero-point energy unless they say so. The slab is Ni36Si72, with its lowest 54 atoms held, in a cell of 1.15 nm² by 27.5 Å, with a dipole correction. Its k-mesh is 2×2 shifted for structures and 3×3 shifted for energies, which are extrapolated from a Gaussian smearing of 0.2 eV. Each energy had a search for lower electronic states. rev-vdW-DF2's also tested for a magnet, and the other methods have spin only where it found one. Free molecules and solids were relaxed in rev-vdW-DF2 too, in cells and meshes of their own, and each method has one cutoff for them and the slab. Atoms count as bonded within 1.22 times the sum of their covalent radii plus 0.1 Å, and hollows of different stacking aren't told apart. Wavenumbers are with the slab held still, so by the reduced mass the stretch of a bond to one of its atoms is too low, by up to about half where that atom is much the lighter.", "search": "The learned potential PET-MAD relaxed 112 starts, which were made by docking it at random sites. It then tried 96 changes to the lowest. Another learned potential relaxed 144 more starts. DFT relaxed 2 of the proposed structures.", "known_errors": ["Against 9 binding energies of H, O and small molecules on Ru, Rh and Ir, derived from measurements, the mean absolute error was 0.33 eV (29% of the mean size) in rev-vdW-DF2, 0.49 (43%) in r²SCAN+rVV10, 0.33 (29%) in optB88-vdW and 0.29 (25%) in RPBE. In rev-vdW-DF2, all of them were too strong. RPBE's error is mostly that of NH₃ and two alkanes, which it binds too weakly or not at all. In rev-vdW-DF2, 7 differences between them of over 0.2 eV (0.61 on average) were 25% off, and 100% had the right sign. So rev-vdW-DF2 missed our pass mark (0.2 eV and 25%, with differences under 50% off and 85% right in sign). Trends between faces are barely tested. No measured case had a halogen, a precursor or a large ligand, or was on Mo or a compound.", "A random 75 early fragments were searched again, about three times as hard and from another seed. In rev-vdW-DF2 that found a state over 0.1 eV lower (3% of a mean formation energy) in 6 of them, by at most 0.8 eV. The larger ones among them had had about 50 to 65 starts on PET-MAD, where later ones have 112."], "first_starts_that_became_something_else_on_PET-MAD": {"cyclo[CCHCH2CHCH]* + H*": 2, "[CH]1[CH2][CH]2[CH][CH]12*": 1}, "adsorption_energy_eV": {"reaction": "CpH(g) → CpH*", "rev-vdW-DF2": -1.46, "r²SCAN+rVV10": -1.65, "optB88-vdW": -1.48, "RPBE": -0.45, "range": "1.20 eV, 95% of their mean size (0.19 eV without RPBE)", "signs": "agree"}, "formation_energy_eV": {"reaction": "5 CH4(g) → CpH* + 7 H2(g)", "rev-vdW-DF2": 4.54, "r²SCAN+rVV10": 5.11, "optB88-vdW": 4.49, "RPBE": 6.05, "range": "1.56 eV, 31% of their mean size (0.62 eV without RPBE)", "signs": "agree"}, "desorption": {"about": "Whole, by detailed balance with an ideal gas, assuming that every collision sticks with no barrier, on 15 sites a nm². It may react sooner. The adsorbate's atoms vibrate harmonically on a rigid slab, with imaginary modes and those under 50 cm⁻¹ raised to that, which understates the entropy of what is loosely bound.", "°C": [200, 300, 400], "rev-vdW-DF2_zero_point_change_on_adsorbing_eV": 0.06, "free_energy_of_adsorption_at_10_Pa_eV": {"rev-vdW-DF2": [-0.04, 0.24, 0.52], "r²SCAN+rVV10": [-0.24, 0.05, 0.33], "optB88-vdW": [-0.07, 0.22, 0.5]}, "log10_rate_constant_per_s": {"rev-vdW-DF2": [3.5, 6.1, 7.8], "r²SCAN+rVV10": [1.5, 4.4, 6.4], "optB88-vdW": [3.3, 5.9, 7.7], "range": [2.0, 1.7, 1.4]}, "unbound_at_this_structure_or_too_weakly_bound_for_a_rate_in": ["RPBE"]}, "in_rev-vdW-DF2": {"bonded": "C to 1 Si (×2)", "bonds_to_the_slab_Å": {"C5–Si(s)": [2.01], "C10–Si(s)": [2.01]}, "own_bonds_Å": {"C1–C3": 1.36, "C3–C5": 1.49, "C5–C7": 1.55, "C1–C10": 1.49, "C7–C10": 1.55}, "bader_charge_e": -0.98, "bader_charges_e": {"C1": -0.05, "C3": -0.05, "C5": -0.52, "C7": 0.03, "C10": -0.52}, "work_function_eV": {"clean": 4.74, "with_it": 4.28}, "largest_move_of_a_slab_atom_Å": 0.2, "wavenumbers_cm-1": "111 123 176 229 274 326 446 593 697 751 767 864 880 908 914 979 1002 1032 1049 1086 1139 1158 1230 1246 1320 1413 1520 2908 2932 2960 2963 3080 3100", "poses_and_their_eV_above_it_on_the_structures_mesh": [["C to 1 Si (×2)", 0.0], ["C to 1 Si (×2)", 0.11]], "structure_Å": "C1 0.00 0.00 2.40; H2 0.63 0.87 2.59; C3 -1.36 0.00 2.40; H4 -1.98 0.88 2.60; C5 -1.91 -1.33 2.03; H6 -2.80 -1.63 2.60; C7 -0.68 -2.25 2.27; H8 -0.69 -3.18 1.68; H9 -0.68 -2.56 3.33; C10 0.54 -1.34 2.03; H11 1.44 -1.64 2.60; Si(s) -2.50 -1.41 0.11; Si(s) 1.13 -1.41 0.11"}, "run_times": ["a search for a fragment's poses with the learned potential PET-MAD (119 atoms): 840 s on 16 vCPUs (AMD EPYC).", "relaxations with a learned potential, and not DFT (119 atoms): 9 s on one shared H100.", "rev-vdW-DF2 relaxation of a slab, 3 runs (108 to 119 atoms): 33 to 95 s each on 16 vCPUs (AMD EPYC).", "rev-vdW-DF2 single point on a slab, with a search for lower electronic states, 3 runs (108 to 119 atoms): 26 to 425 s each on 16 vCPUs (AMD EPYC).", "r²SCAN+rVV10 single point on a slab, with a search for lower electronic states, 2 runs (108 to 119 atoms): 128 to 207 s each on 16 vCPUs (AMD EPYC).", "optB88-vdW single point on a slab, with a search for lower electronic states, 2 runs (108 to 119 atoms): 47 to 81 s each on 16 vCPUs (AMD EPYC).", "RPBE single point on a slab, with a search for lower electronic states, 2 runs (108 to 119 atoms): 45 to 77 s each on 16 vCPUs (AMD EPYC).", "rev-vdW-DF2 force constants of an adsorbate by finite differences in the DFT code, 2 runs (119 atoms): 412 to 817 s each on 16 vCPUs (AMD EPYC)."]}